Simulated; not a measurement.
{"title": "A matched pair for the selective deposition of HfO₂: HfCl₄, with SiMe₂(nBu)(NMe₂) as the inhibitor, on W(110) and on SiO₂", "precursor": "HfCl₄ [hafnium tetrachloride]", "inhibitor": "SiMe₂(nBu)(NMe₂) [butyl(dimethylamino)dimethylsilane]", "co-reactant": "H₂O [water]", "series": ["Selective deposition: HfCl₄ [hafnium tetrachloride], after each inhibitor, on two surfaces. The first is bare W(110), and the second is amorphous SiO₂ with 4.1 OH per nm²"], "method": "Plane-wave PAW DFT, on periodic slabs. Learned potentials quenched any glass and proposed the poses and paths, and r²SCAN+rVV10 refined the lowest, so it gives the structures, bond lengths and charges. The other functionals' energies are single points on those structures, with hybrids only where the slab has a gap. A lower pose or path may exist, and only a few sorts of first reaction were searched. On a layer those were up to three sorts at what is left of the surface, and one attack on the inhibitor.", "known_errors": "Such calculations failed our test of whether they predict a measured selectivity. A kinetic rule, which we fixed beforehand, turned their energies into a call of growth on one surface, on the other, or with no selectivity. It was right for 22 of 50 published cases (44%), where always saying “no selectivity” is right for 25. Of the 25 selective cases it got 6 and had 3 backwards, and it called 9 of the other 25 selective. Where all the functionals agreed it was right for 19 of 38. On 24 further cases it got 11, as does that same guess. This tests the slabs, the energies and that rule together, and says nothing of any one energy's accuracy. The simpler comparisons of rates that are given here weren't tested themselves, and neither they nor the methods' agreement should be read as a forecast of whether or where a film grows. Each surface is one small, ideal patch, which is taken to stay as it is. A rate is that of the most reactive site that was found, however scarce, so a face with few such sites can seem as reactive as one with many. Steps, grain boundaries, dirt, later reactions, the precursor's decomposition in the gas and the growth of nuclei are left out, so a ratio of first steps' rates isn't a film's selectivity. This method's transition states missed our check against measurements: r²SCAN+rVV10 put 18 of 19, mostly of small molecules on silicon and metals, lower against the gas than experiments do, and was off by 0.38 eV on average (76% of their mean size, or 3.7 decades in a rate at 250 °C), and rev-vdW-DF2 by 0.30 eV (59%). A second check judged r²SCAN+rVV10's mean errors by pass marks that we fixed beforehand. Its measurements are mostly of small molecules, and its desorptions mostly of weakly bound ones, near 200 K. The 55 free-energy barriers to desorption from metals were 22% off, mostly too high, which passes, but is no better than guessing one value for all (rev-vdW-DF2 was 30% off, mostly too low, and misses). Without Au and Ag r²SCAN+rVV10's error is 32%, which would miss. The 31 on bare oxides and graphite were 18% off, which passes (rev-vdW-DF2 was 29% off, and misses). The 20 prefactors of desorption were 1.5 decades off, mostly too high, which only just passes, but is no better than guessing one value for all. The 16 free-energy barriers to a first reaction on metals were 26% off, mostly too low, which misses (rev-vdW-DF2 was 26% off, mostly too low, and misses). The 14 free-energy barriers to a layer's decomposition on metals were 51% off, mostly too high, which misses, and is no better than guessing one value for all (rev-vdW-DF2 was 50% off, and misses). The worst was four times too high, in a perfect layer that left its fragments no free site, and 3 more layers gave no value. The 10 chances that a precursor reacts at a collision were 4.2 decades off, too high in 8, which misses, and is no better than guessing one value for all (rev-vdW-DF2 was 4.0 decades off, too high in 8, and misses). About half of those references are our estimates from the dose that saturates a face, whereas the calculation is for its best site. The 12 chances that H₂ or CH₄ reacts at a collision with a metal were 1.6 decades off, too high in 12, which passes (rev-vdW-DF2 was 1.0 decades off, too high in 10, and passes). The 43 full layers' densities were 27% off, which misses. On metals the outcome was right for 42 of 43 molecules that react on heating, and 18 of 27 that leave whole, which misses. Another 5 of its slowest cases hadn't ended. No rate was checked for a precursor of Mo, Ru or Hf, on a native oxide, or for any precursor on a layer. The SiO₂ slab isn't in its lowest form. The values here count from the slab as it was prepared, unless they say otherwise.", "definitions": "Energies are electronic ones, in eV, with no zero-point term. A binding energy, a top and a reaction energy count from the surface and the molecule apart, and are negative where they lie lower. A reaction's top is its highest saddle, or what stands in for one, and its products may lie higher still. Its barrier is that top above the whole molecule's bound state, as it's given. No barrier was searched between that state and the gas or a path's start, so the desorption barrier is taken as the binding's size. A reaction's values are those of the site where its path was followed, and its product may lie lower at another. A table of the fastest reaction's rates takes each method's own fastest at each temperature. But on a layer each reaction's way in from the gas was followed too, and gives the top where it's the harder step. A layer's loss counts from the intact layer, with any co-reactant apart. It's that of one of the better-held molecules, so a weaker one may go sooner, and the last ones later. A method that has no value for it is given r²SCAN+rVV10's in the fates. Those and the uptakes are a freshly dosed layer's, before any co-reactant. A star marks what is bound to the surface, and ·H a molecule or ligand that has taken up a hydrogen.", "rates": {"about": "Rates are by transition-state theory, from each named method's energies on r²SCAN+rVV10's structures, with a value for each temperature. The spread is the range of the methods' logarithms. rev-vdW-DF2 and optB88-vdW are close kin, so their agreement shows little. Gases are ideal, with their translation, rigid rotation, symmetry number and spin. Calculated vibrations are r²SCAN+rVV10's harmonic ones, of the whole molecule and of the surface's light atoms that it engages. A small imaginary one counts as real, and any under 50 cm⁻¹ is raised to that. Vibrations from the clean face are r²SCAN+rVV10's harmonic ones for the same sort of state without the inhibitor, so they leave out any entropy that crowding takes. Estimated vibrations come from a rule of ours, which turns a gas's rigid motions into soft vibrations and is fitted to calculated ones, so their prefactors are only typical ones. On 919 calculated states, most of them outside that fit, it misses the free energy's thermal part by 12% on average (about 13-fold in a rate at 280 °C), and by far more with bulky ligands, so it's shifted to match a like calculated state where there is one. Every site is taken to cover 0.2 nm², to match the calculated one, to ignore its neighbours and to trap each molecule that strikes it while it's empty. Desorption follows from that by detailed balance. “At once” marks a constant over kT/h, about 10¹³ s⁻¹, where this theory fails and no spread is given. A reaction's rate is how fast an unreacted site is converted for good, if that were its only reaction. A product can fall back until its by-product leaves, or until a further step uses it up, which is assumed to take a second. Only the time that a site spends unreacted is counted, unless a reaction's note says otherwise, so a rate can exceed that step's. A layer's group that leaves as a molecule counts as lost only once it's in the gas. An H atom that splits off an arriving molecule on a metal is assumed not to return. The rate includes the wait for a molecule, so it can't exceed the collisions, and methods that all reach that limit may still differ on the barrier. Tunnelling, other conformers and a weakly bound molecule's free gliding are left out, so the spread isn't the whole error. These are single steps on an ideal face, and not rates of growth.", "celsius": [150, 250, 350], "pressures_Pa": {"precursor": 10, "inhibitor": 100, "co-reactant": 100}}, "surfaces": {"W(110)": {"is": "bare W(110)", "work_function_eV": {"r²SCAN+rVV10": 4.99}}, "SiO₂": {"is": "amorphous SiO₂ with 4.1 OH per nm²", "note": "This is one patch of 1.5 nm² of one glass, whose sites differ from each other and from other patches'. It has strained small rings, and hollows about 5 Å deep.", "slab's_band_edges_from_the_vacuum_eV": {"r²SCAN+rVV10": {"highest_filled": -8.15, "lowest_empty": -1.93}, "HSE06-D3(BJ)": {"highest_filled": -9.09, "lowest_empty": -1.75}}}}, "precursor_on_the_clean_surfaces": {"W(110)": {"cell": "1.13 nm², 64 atoms before the gas, 3×3 k-points and 510 eV", "whole_molecule": {"held_by": "4 bonds between its Hf and the face's W and 3 bonds between its Cl and the face's W", "shortest_distances_Å": {"its Hf to the face's W": 2.76, "its Cl to the face's W": 2.51}, "its_most_stretched_bond": "Hf–Cl, by 10%", "bader_charge_of_the_bound_molecule_e": -0.65, "binding_energy_eV": {"r²SCAN+rVV10": -3.09, "rev-vdW-DF2": -2.74, "optB88-vdW": -2.7, "spread": "0.39 eV (13%)"}, "vibrations": "calculated", "desorption": {"log10_prefactor_per_second_at_250_C": 17.4, "log10_rate_constant_per_second": {"r²SCAN+rVV10": [-18.1, -11.3, -6.7], "rev-vdW-DF2": [-14.0, -8.0, -3.9], "optB88-vdW": [-13.5, -7.6, -3.6], "spread": [4.6, 3.7, 3.1]}}}, "fastest_reaction_by_r²SCAN+rVV10_at_250_C": {"equation": "HfCl₄ → HfCl₃* + Cl*", "doubts": ["Some of these results are doubtful; see the notes after them."], "sort": "scission of its Hf–Cl bond", "lengths_at_its_top_Å": {"Hf–Cl, parting": 3.27}, "bader_charge_of_the_gas's_atoms_at_its_end_e": -1.16, "reaction_energy_eV": {"rev-vdW-DF2": -2.66, "optB88-vdW": -2.48}, "vibrations": "calculated", "log10_prefactor_per_second_at_250_C": 12.2, "notes_on_the_results": {"doubts": ["By r²SCAN+rVV10 at 250 °C its product mostly falls back, so its rate rests on the assumed further step, and would be higher if that is quicker, as when its parts move apart on the metal or one of them desorbs."]}}}, "SiO₂": {"cell": "1.45 nm², 101 atoms before the gas, 1×1 k-points and 540 eV", "whole_molecule": {"held_by": "2 bonds between its Hf and the face's O and 2 hydrogen bonds between its Cl and the face's H", "shortest_distances_Å": {"its Hf to the face's O": 2.32, "its Cl to the face's H": 2.36}, "its_most_stretched_bond": "Hf–Cl, by 6%", "bader_charge_of_the_bound_molecule_e": -0.04, "binding_energy_eV": {"r²SCAN+rVV10": -1.32, "rev-vdW-DF2": -1.03, "optB88-vdW": -1.28, "HSE06-D3(BJ)": -1.36, "ωB97M-V": -1.44, "spread": "0.41 eV (31%)"}, "vibrations": "calculated", "desorption": {"log10_prefactor_per_second_at_250_C": 17.4, "log10_rate_constant_per_second": {"r²SCAN+rVV10": [3.0, 5.7, 7.6], "rev-vdW-DF2": [6.4, 8.5, 9.9], "optB88-vdW": [3.5, 6.2, 8.0], "HSE06-D3(BJ)": [2.5, 5.4, 7.3], "ωB97M-V": [1.6, 4.6, 6.7], "spread": [4.8, 3.9, 3.2]}}}, "fastest_reaction_by_r²SCAN+rVV10_at_250_C": {"equation": "O–H* + HfCl₄ → O–HfCl₃* + HCl", "sort": "exchange of its Cl with the face's O–H", "lengths_at_its_top_Å": {"O–H, parting": 1.39, "H–Cl, forming": 1.43, "Hf–O, forming": 2.1}, "reaction_energy_with_the_by_product_in_the_gas_eV": {"r²SCAN+rVV10": -0.56, "rev-vdW-DF2": -0.43, "optB88-vdW": -0.59, "HSE06-D3(BJ)": -0.66, "ωB97M-V": -0.67, "spread": "0.24 eV (43%)"}, "desorption_barrier_of_the_by_product_eV": {"r²SCAN+rVV10": 0.5, "rev-vdW-DF2": 0.4, "optB88-vdW": 0.49, "HSE06-D3(BJ)": 0.43, "ωB97M-V": 0.49, "spread": "0.10 eV (20%)"}, "vibrations": "calculated", "log10_prefactor_per_second_at_250_C": 12.5}}}, "inhibitor_on_the_clean_surfaces": {"W(110)": {"cell": "1.13 nm², 64 atoms before the gas, 3×3 k-points and 510 eV", "doubts": ["Some of these results are doubtful; see the notes after them."], "whole_molecule": {"held_by": "1 bond between its N and the face's W", "shortest_distances_Å": {"its N to the face's W": 2.41}, "its_most_stretched_bond": "Si–N, by 6%", "bader_charge_of_the_bound_molecule_e": -0.13, "binding_energy_eV": {"r²SCAN+rVV10": -1.73, "rev-vdW-DF2": -1.41, "optB88-vdW": -1.49, "spread": "0.32 eV (18%)"}, "vibrations": "calculated", "desorption": {"log10_prefactor_per_second_at_250_C": 20.3, "log10_rate_constant_per_second": {"r²SCAN+rVV10": [-0.1, 3.9, 6.5], "rev-vdW-DF2": [3.7, 6.9, 9.1], "optB88-vdW": [2.8, 6.2, 8.4], "spread": [3.8, 3.0, 2.6]}}}, "fastest_reaction_by_r²SCAN+rVV10_at_250_C": {"equation": "SiMe₂(nBu)(NMe₂) → C₈H₂₀NSi* + H*, by C–H scission", "doubts": ["Some of these results are doubtful; see the notes after them."], "sort": "scission of one of its C–H bonds", "lengths_at_its_top_Å": {"C–H, parting": 1.39}, "bader_charge_of_the_gas's_atoms_at_its_end_e": -1.18, "reaction_energy_eV": {"r²SCAN+rVV10": -2.93, "rev-vdW-DF2": -2.44, "optB88-vdW": -2.37, "spread": "0.56 eV (19%)"}, "vibrations": "calculated", "log10_prefactor_per_second_at_250_C": 12.2, "notes_on_the_results": {"doubts": ["On its path the molecule comes near its periodic image, so the values include that contact.", "Its reaction energy is that of a lower form of the product, to which no way was calculated."]}}, "other_reactions": [{"equation": "SiMe₂(nBu)(NMe₂) → SiMe₂(nBu)* + NMe₂*", "doubts": ["Some of these results are doubtful; see the notes after them."], "r²SCAN+rVV10": {"reaction_energy_eV": -2.18}, "notes_on_the_results": {"doubts": ["At 250 °C its product mostly falls back.", "Another proposed path, which might be lower, came to nothing in DFT.", "On its path the molecule comes near its periodic image, so the values include that contact."]}}], "notes_on_the_results": {"doubts": ["The bound molecule comes within 2.4 Å of its periodic image, so its energy includes that contact."]}}, "SiO₂": {"cell": "1.45 nm², 101 atoms before the gas, 1×1 k-points and 540 eV", "whole_molecule": {"held_by": "1 hydrogen bond between its N and the face's H", "shortest_distances_Å": {"its N to the face's H": 1.46}, "its_most_stretched_bond": "Si–N, by 4%", "bader_charge_of_the_bound_molecule_e": 0.16, "binding_energy_eV": {"r²SCAN+rVV10": -1.21, "rev-vdW-DF2": -1.17, "optB88-vdW": -1.47, "HSE06-D3(BJ)": -1.28, "ωB97M-V": -1.17, "spread": "0.30 eV (25%)"}, "vibrations": "calculated", "desorption": {"log10_prefactor_per_second_at_250_C": 19.7, "log10_rate_constant_per_second": {"r²SCAN+rVV10": [6.0, 8.6, 10.4], "rev-vdW-DF2": [6.5, 9.0, 10.7], "optB88-vdW": [2.8, 6.1, 8.2], "HSE06-D3(BJ)": [5.1, 7.9, 9.8], "ωB97M-V": [6.4, 9.0, 10.7], "spread": [3.7, 2.9, 2.5]}}}, "fastest_reaction_by_r²SCAN+rVV10_at_250_C": {"equation": "O–H* + SiMe₂(nBu)(NMe₂) → O–SiMe₂(nBu)* + HNMe₂", "sort": "exchange of its NMe₂ with the face's O–H", "lengths_at_its_top_Å": {"O–H, parting": 1.63, "H–N, forming": 1.02, "Si–O, forming": 1.86}, "reaction_energy_with_the_by_product_in_the_gas_eV": {"r²SCAN+rVV10": -1.2, "rev-vdW-DF2": -1.11, "optB88-vdW": -1.33, "HSE06-D3(BJ)": -1.29, "ωB97M-V": -1.23, "spread": "0.22 eV (18%)"}, "desorption_barrier_of_the_by_product_eV": {"r²SCAN+rVV10": 0.33, "rev-vdW-DF2": 0.29, "optB88-vdW": 0.4, "HSE06-D3(BJ)": 0.33, "ωB97M-V": 0.34, "spread": "0.11 eV (33%)"}, "vibrations": "calculated", "log10_prefactor_per_second_at_250_C": 11.9}, "other_reactions": [{"equation": "SiMe₂(nBu)(NMe₂) → SiC₈H₂₁N(H)*, with what it took from the face in brackets", "doubts": ["Some of these results are doubtful; see the notes after them."], "r²SCAN+rVV10": {"reaction_energy_eV": -1.52}, "notes_on_the_results": {"doubts": ["At 250 °C its product mostly falls back.", "Its saddle is very loose, or another motion's."]}}]}}, "inhibitor_layers": {"W(110)": {"form": "a layer of SiC₈H₂₀N from SiMe₂(nBu)(NMe₂), held by C–W and N–W bonds (SiMe₂(nBu)(NMe₂) → SiC₈H₂₀N* + ½ H₂)", "molecules_in_the_cell": 3, "molecules_per_nm2": 2.0, "height_Å": 7.8, "bonds_to_the_face": {"C–W": {"for_each_molecule": 2.0, "mean_Å": 2.35}, "N–W": {"for_each_molecule": 1.0, "mean_Å": 2.41}}, "share_of_the_face_hidden_from_above": 0.92, "widest_opening_from_above_Å": 1.4, "widest_opening_with_one_missing_Å": 3.5, "energy_of_adding_the_first_eV": {"r²SCAN+rVV10": -1.93, "rev-vdW-DF2": -1.65, "optB88-vdW": -1.64, "spread": "0.29 eV (15%)"}, "loss_by_heat": {"equation": "C₈H₂₀NSi* → CH₂* + C₇H₁₈NSi*", "doubts": ["Only the scission of one of each molecule's Si–C bonds was searched. Its other bonds may part far sooner.", "Some of these results are doubtful; see the notes after them."], "reaction_energy_eV": {"rev-vdW-DF2": -0.82, "optB88-vdW": -0.72}, "vibrations": "calculated and estimated", "log10_rate_of_crossing_its_top_per_molecule_per_second": {"rev-vdW-DF2": [11.1, 11.4, 11.6], "optB88-vdW": [10.1, 10.6]}, "notes_on_the_results": {"doubts": ["By r²SCAN+rVV10 at 250 °C its product mostly falls back, so its rate of crossing is an upper limit on its decomposing by this path.", "In C₈H₂₀NSi* → CH₂* + C₇H₁₈NSi* nothing was followed to the gas. Its products lie where the path ended, which may be far above their lowest places. So the molecule may decompose nearly as fast as it crosses that top."]}}, "loss_by_H₂O": {"equation": "C₈H₂₀NSi* + H₂O → SiMe₂(nBu)(NMe₂) + OH*", "doubts": ["Some of these results are doubtful; see the notes after them."], "reaction_energy_with_the_by_product_in_the_gas_eV": {"rev-vdW-DF2": 0.17, "optB88-vdW": 0.27}, "vibrations": "calculated", "log10_rate_per_molecule_per_second": {"rev-vdW-DF2": [-4.4, -3.2, -2.4], "optB88-vdW": [-4.1, -2.2]}, "notes_on_the_results": {"doubts": ["A stretch of its way has no located saddle, and a higher one may lie there.", "The layer is crowded, in that its weakest molecule gains 1.0 eV less than a lone one in r²SCAN+rVV10. Any one molecule's loss can relieve that, so a fast loss may only thin the layer."]}}}, "SiO₂": {"form": "a layer of SiC₆H₁₅ from SiMe₂(nBu)(NMe₂), held by Si–O bonds, in place of some of the face's H (SiMe₂(nBu)(NMe₂) + H* → SiC₆H₁₅* + C₂H₇N)", "molecules_in_the_cell": 3, "molecules_per_nm2": 2.1, "height_Å": 4.3, "bonds_to_the_face": {"Si–O": {"for_each_molecule": 1.0, "mean_Å": 1.68}}, "share_of_the_face_hidden_from_above": 0.86, "widest_opening_from_above_Å": 1.8, "widest_opening_with_one_missing_Å": 5.6, "face's_protons_left_in_the_cell": {"O–H": 3}, "energy_of_adding_the_first_eV": {"r²SCAN+rVV10": -1.31, "rev-vdW-DF2": -1.19, "optB88-vdW": -1.46, "HSE06-D3(BJ)": -1.39, "ωB97M-V": -1.35, "spread": "0.27 eV (21%)"}, "loss_by_heat": {"equation": "C₆H₁₅OSi* + H* → C₆H₁₆OSi", "doubts": ["Some of these results are doubtful; see the notes after them."], "reaction_energy_with_the_by_product_in_the_gas_eV": {"r²SCAN+rVV10": 2.97, "rev-vdW-DF2": 2.71, "optB88-vdW": 3.21, "HSE06-D3(BJ)": 3.0, "ωB97M-V": 3.1, "spread": "0.50 eV (17%)"}, "vibrations": "calculated and estimated", "log10_rate_per_molecule_per_second": {"r²SCAN+rVV10": [-14.3, -7.8, -3.7], "rev-vdW-DF2": [-11.2, -5.3, -1.9], "optB88-vdW": [-17.1, -10.1, -5.3], "HSE06-D3(BJ)": [-14.7, -8.1, -3.7], "ωB97M-V": [-15.8, -9.0, -4.5], "spread": [5.9, 4.8, 3.4]}, "notes_on_the_results": {"doubts": ["A stretch of its way has no located saddle, and a higher one may lie there.", "Its top has no imaginary vibration among the atoms that were moved, so it's very flat, or needs more of the face to move.", "One of its bonds parts where no saddle was located, so its saddle is that of another stage."]}}, "loss_by_H₂O": {"equation": "C₆H₁₅Si* + H₂O → C₆H₁₆OSi + H*", "doubts": ["Some of these results are doubtful; see the notes after them."], "reaction_energy_with_the_by_product_in_the_gas_eV": {"r²SCAN+rVV10": 0.84, "rev-vdW-DF2": 0.82, "optB88-vdW": 1.13, "HSE06-D3(BJ)": 0.98, "ωB97M-V": 0.97, "spread": "0.31 eV (37%)"}, "vibrations": "calculated", "log10_rate_per_molecule_per_second": {"r²SCAN+rVV10": [-10.7, -8.4, -6.9], "rev-vdW-DF2": [-10.5, -8.3, -6.7], "optB88-vdW": [-10.1, -8.0, -6.5], "HSE06-D3(BJ)": [-12.3, -9.7, -8.0], "ωB97M-V": [-11.2, -8.9, -7.3], "spread": [2.2, 1.7, 1.5]}, "notes_on_the_results": {"doubts": ["A stretch of its way has no located saddle, and a higher one may lie there."]}}}}, "precursor_on_a_full_layer": {"W(110)": {"note": "These take the layer as given, though r²SCAN+rVV10 doesn't show it to stay at 150 or 250 or 350 °C.", "cell": "1.48 nm², with 174 atoms in the slab and its layer, 2×2 k-points and a cutoff of 510 eV", "doubts": ["Some of these results are doubtful; see the notes after them."], "whole_molecule": {"held_by": "no bond or hydrogen bond, going by distances", "shortest_distances_Å": {"its Cl to an inhibitor's H": 2.78}, "height_of_its_Hf_above_the_undisturbed_layer's_highest_heavy_atom_Å": -0.3, "bader_charge_of_the_bound_molecule_e": -0.06, "binding_energy_eV": {"r²SCAN+rVV10": -0.54, "rev-vdW-DF2": -0.48, "optB88-vdW": -0.7, "spread": "0.22 eV (41%)"}, "vibrations": "estimated", "desorption": {"log10_prefactor_per_second_at_250_C": 16.5, "log10_rate_constant_per_second": {"r²SCAN+rVV10": [11.4, 12.4, 13.0], "rev-vdW-DF2": [12.0, 12.9, "at once"], "optB88-vdW": [9.4, 10.8, 11.7], "spread": [2.6, 2.1, null]}}}, "notes_on_the_results": {"doubts": ["The search took the layer to a lower form. Relaxed alone in r²SCAN+rVV10, it lies 0.07 eV lower for the bound precursor, and that energy counts from it. No barrier to the layer's change was calculated."]}}, "SiO₂": {"cell": "1.45 nm², with 164 atoms in the slab and its layer, 1×1 k-points and a cutoff of 540 eV", "whole_molecule": {"held_by": "bonding of its Hf to the face's O and hydrogen bonding of its Cl to the face's H", "shortest_distances_Å": {"its Cl to the face's H": 2.54, "its Hf to the face's O": 2.32}, "height_of_its_Hf_above_the_undisturbed_layer's_highest_heavy_atom_Å": -2.1, "bader_charge_of_the_bound_molecule_e": -0.02, "binding_energy_eV": {"r²SCAN+rVV10": -0.8, "rev-vdW-DF2": -0.63, "optB88-vdW": -0.89, "HSE06-D3(BJ)": -0.94, "ωB97M-V": -0.96, "spread": "0.33 eV (41%)"}, "vibrations": "estimated", "desorption": {"log10_prefactor_per_second_at_250_C": 17.3, "log10_rate_constant_per_second": {"r²SCAN+rVV10": [7.8, 9.6, 10.8], "rev-vdW-DF2": [9.9, 11.3, 12.3], "optB88-vdW": [6.7, 8.7, 10.1], "HSE06-D3(BJ)": [6.1, 8.3, 9.7], "ωB97M-V": [5.9, 8.1, 9.5], "spread": [4.0, 3.2, 2.8]}}}, "other_reactions": [{"equation": "O–[C₆H₁₅Si]* + HfCl₄ → O–HfCl₃* + [C₆H₁₅Si]Cl, where the inhibitor's group is in square brackets"}]}}, "precursor_on_a_layer_with_one_molecule_missing": {"W(110)": {"note": "These take the layer as given, though r²SCAN+rVV10 doesn't show it to stay at 150 or 250 or 350 °C.", "cell": "1.48 nm², with 144 atoms in the slab and its layer, 2×2 k-points and a cutoff of 510 eV", "whole_molecule": {"held_by": "no bond or hydrogen bond, going by distances", "shortest_distances_Å": {"its Hf to an inhibitor's H": 3.26}, "height_of_its_Hf_above_the_undisturbed_layer's_highest_heavy_atom_Å": 0.8, "bader_charge_of_the_bound_molecule_e": -0.05, "binding_energy_eV": {"r²SCAN+rVV10": -0.59, "rev-vdW-DF2": -0.51, "optB88-vdW": -0.71, "spread": "0.20 eV (34%)"}, "vibrations": "estimated", "desorption": {"log10_prefactor_per_second_at_250_C": 16.5, "log10_rate_constant_per_second": {"r²SCAN+rVV10": [10.8, 11.9, 12.6], "rev-vdW-DF2": [11.7, 12.7, "at once"], "optB88-vdW": [9.3, 10.7, 11.6], "spread": [2.4, 2.0, null]}}}, "notes_on_the_results": {"doubts": ["The whole precursor binds more strongly once it has entered between the inhibitors, which is listed as a reaction."]}}, "SiO₂": {"cell": "1.45 nm², with 143 atoms in the slab and its layer, 1×1 k-points and a cutoff of 540 eV", "whole_molecule": {"held_by": "bonding of its Hf to the face's O and hydrogen bonding of its Cl to the face's H", "shortest_distances_Å": {"its Cl to the face's H": 2.5, "its Hf to the face's O": 2.36}, "height_of_its_Hf_above_the_undisturbed_layer's_highest_heavy_atom_Å": -2.7, "bader_charge_of_the_bound_molecule_e": -0.02, "binding_energy_eV": {"r²SCAN+rVV10": -0.93, "rev-vdW-DF2": -0.76, "optB88-vdW": -1.03, "HSE06-D3(BJ)": -1.06, "ωB97M-V": -1.02, "spread": "0.30 eV (32%)"}, "vibrations": "estimated", "desorption": {"log10_prefactor_per_second_at_250_C": 17.8, "log10_rate_constant_per_second": {"r²SCAN+rVV10": [6.6, 8.7, 10.2], "rev-vdW-DF2": [8.5, 10.3, 11.5], "optB88-vdW": [5.3, 7.7, 9.3], "HSE06-D3(BJ)": [5.1, 7.5, 9.1], "ωB97M-V": [5.5, 7.9, 9.5], "spread": [3.4, 2.8, 2.4]}}}, "fastest_reaction_by_r²SCAN+rVV10_at_250_C": {"equation": "O–H* + HfCl₄ → O–HfCl₃* + HCl", "sort": "exchange of its Cl with the face's O–H", "lengths_at_its_top_Å": {"O–H, parting": 1.39, "H–Cl, forming": 1.43, "Hf–O, forming": 2.04}, "reaction_energy_with_the_by_product_in_the_gas_eV": {"r²SCAN+rVV10": -0.32, "rev-vdW-DF2": -0.29, "optB88-vdW": -0.5, "HSE06-D3(BJ)": -0.5, "ωB97M-V": -0.42, "spread": "0.21 eV (66%)"}, "desorption_barrier_of_the_by_product_eV": {"r²SCAN+rVV10": 0.35, "rev-vdW-DF2": 0.28, "optB88-vdW": 0.36, "HSE06-D3(BJ)": 0.3, "ωB97M-V": 0.33, "spread": "0.08 eV (23%)"}, "vibrations": "calculated and from the clean face and estimated", "log10_prefactor_per_second_at_250_C": 13.1}, "other_reactions": [{"equation": "O–[C₆H₁₅Si]* + HfCl₄ → O–HfCl₃* + [C₆H₁₅Si]Cl, where the inhibitor's group is in square brackets", "r²SCAN+rVV10": {"reaction_energy_with_the_by_product_in_the_gas_eV": -0.08}}]}}, "comparison": {"about": "These are calculated steps on ideal slabs, and no forecast of whether or where a film grows, even where the methods agree. A rule that we built on such steps called 22 of 50 published cases of selective deposition rightly (44%), where always saying “no selectivity” gets 25. What follows comes from the same states as the rates above. The precursor's uptake is how often an empty site gains it for at least a second. Where the bound molecule stays that long, every collision is assumed to count, less any that a calculated saddle before that state turns back. Otherwise it's the collisions times the chance of its likeliest reaction that leaves its central atom there. It has a range where a product can fall back or carry that atom off, or where the whole molecule, if it ignored its neighbours, would fill most sites but leaves within a second, as the further step that uses that state up takes a second or no time. Where r²SCAN+rVV10 has a by-product leave within that second, its calculated exit is the further step, and gives no range. By our own criterion the inhibitor stays where a lone molecule takes the layer's form within 100 s at 100 Pa, and then can't return to the gas within a second. A form that loses an H to a metal, or an acidic one to a bare metallic nitride's N or a metal's adsorbed O (whose hop to the metal is assumed), stays instead unless it's over 0.2 eV uphill in free energy, with that H adsorbed or gone as H₂ at 0.1 Pa, and always where we lack the H's energy. The layer is then taken to be complete, unless heat removes one of its molecules, or takes one over the top of a scission on a metal (other than a β hydrogen's), within a second, which may only thin it, and the precursor then has no rate. Nor has it where a form that wouldn't last crosses such a top, or loses one of two fragments other than H, sooner than it returns to the gas. Otherwise, where no form stays the surface is taken to be clean, though a few molecules may still break there, and where only another form does, whose layer wasn't calculated, the precursor has no rate. A layer is full by our own cut-off on what a further molecule gains, and a missing molecule's site is as it was before the inhibitor came. Further bonds, cross-links and reactions of a molecule's leftover ligands are left out, and only a few sorts of loss were searched. A form that has given off a by-product is assumed not to return, though on a hydroxylated oxide it might, by taking a neighbouring OH's proton.", "the_inhibitor's_fate": {"W(110)": {"note": "These leave out a possible way of decomposing, which wasn't searched.", "r²SCAN+rVV10": ["thins or decomposes", "thins or decomposes", "thins or decomposes"], "rev-vdW-DF2": ["thins or decomposes", "thins or decomposes", "thins or decomposes"], "optB88-vdW": ["thins or decomposes", "thins or decomposes", "thins or decomposes"]}, "SiO₂": {"r²SCAN+rVV10": ["stays", "stays", "stays"], "rev-vdW-DF2": ["stays", "stays", "stays"], "optB88-vdW": ["stays", "stays", "stays"], "HSE06-D3(BJ)": ["stays", "stays", "stays"], "ωB97M-V": ["stays", "stays", "stays"]}}, "log10_of_the_precursor's_uptake_on_W(110)_over_that_on_SiO₂": {"without the inhibitor": {"r²SCAN+rVV10": [0.0, 0.0, 0.0], "rev-vdW-DF2": [0.1, 0.4, 1.0], "optB88-vdW": [0.0, 0.0, 0.1], "spread": [0.1, 0.4, 1.0]}}, "at_250_C": {"without the inhibitor": "By r²SCAN+rVV10, on W(110) the precursor binds by 3.1 eV and stays, and is assumed to be taken up at every collision, which is an upper limit, as any barrier on its way in is left out. On SiO₂ the precursor is taken up by reacting (O–H* + HfCl₄ → O–HfCl₃* + HCl), at about 10^4 s⁻¹. Its calculated uptake is within tenfold on the two by all 3 methods. It's over 1 s⁻¹ on both by all 3 methods."}}}